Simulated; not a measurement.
{"formula": "FeV3O8", "space_group": "Cm", "property": "lattice thermal conductivity", "of": {"temperature_K": 600}, "method": {"name": "the phonons' Boltzmann equation with three-phonon, four-phonon and isotope scattering but none by spins, and wave-like tunnelling between branches, on forces from r²SCAN+U", "program": "The DFT code, phono3py 4.13 and FourPhonon 1.3, with our own scripts for the force constants", "known_error": "Our test against measurement left out runs that failed such a check."}, "notes": ["The crystal is taken as perfectly ordered, and any mixing of its elements on one kind of site, as in a solid solution, would usually lower the conductivity, and greatly if their masses differ widely.", "An element's sites are numbered in the order in which the structure lists them.", "Wavevectors q are in the reciprocal axes of the conventional cell.", "The remaining notes are on the crystal's structure and ground state.", "In our tests on oxides, the gap in r²SCAN with a U missed measured ones by 0.5 eV on average, and was about as often too wide as too narrow.", "r²SCAN+U can choose the wrong magnetic order, or give one to a crystal that really has none."], "caution": "Some of these results are doubtful; see the notes after them.", "values": {"conductivity_W_per_m_K": null}, "structure": {"cell": {"a": 11.943, "b": 3.742, "c": 6.453, "beta": 106.49}, "sites": [["Fe", "2a", 0, 0, 0], ["V", "2a", 0.1088, 0, 0.5807], ["V", "2a", 0.303, 0, 0.0138], ["V", "2a", 0.4109, 0, 0.5895], ["O", "2a", 0.0773, 0, 0.3173], ["O", "2a", 0.1552, 0, 0.9489], ["O", "2a", 0.2607, 0, 0.6668], ["O", "2a", 0.3491, 0, 0.3227], ["O", "2a", 0.4611, 0, 0.9414], ["O", "2a", 0.5773, 0, 0.6117], ["O", "2a", 0.8397, 0, 0.0186], ["O", "2a", 0.9522, 0, 0.6481]], "relaxed_in": "r²SCAN+U (U = 2.5 eV on Fe and 1 eV on V)", "starting_structure": "a calculated one from the Alexandria database"}, "ground_state": {"method": "r²SCAN+U", "program": "dft", "energy_above_hull_meV_per_atom": 25, "magnetic_order": "antiferromagnetic"}, "notes_on_the_results": {"notes": ["The conductivity isn't settled, since the fitted force constants miss the cubic forces by 25.7%, where the limit is 25%. That is a failure of the fit, which in a magnet or a metal can come of the electrons changing their state as the atoms move.", "The solution itself came to 3.61 W/(m K), as a mean over directions. That and the figures below may be far off, and count as no values. The force constants were fitted to the forces in 70 randomly displaced supercells, with Born charges found by perturbation theory with PBEsol+U, on the crystal as relaxed in that, with a U of 3.5 eV on Fe and 2.4 eV on V.", "By direction, the solution came to 3.17 W/(m K) along a, 4.75 along b and 2.91 along c.", "The forces are those of the antiferromagnetic state that was calculated, at 0 K. Its spins or orbitals then have less symmetry than the crystal, so the fit averages the force constants over their domains, and misses the harmonic forces by 2.4%. Heat that the spins carry is left out, and so is their scattering of phonons. That scattering would lower the lattice's part, above all where the spins are disordered. In our test at 300 K, MnF₂, MnO and MnTe, and NiO and Fe₂O₃ with a U, came out at 0.7 to 1.4 times their measured conductivities, but Cr₂O₃ at 3.4 times.", "The heat capacity is 3.29 MJ/(m³ K). In displacements as large as classical thermal motion's, the cubic forces are 24% of the harmonic ones. The strongest bonds set that figure, which says little of a loosely held atom. Over all the modes, most of which carry little heat, the phonons' widths are on average 5.1% of their frequencies. Four-phonon collisions make 8% of the scattering of those that carry the heat.", "Half of the heat is carried by phonons below 71 cm⁻¹, and nine tenths below 292, in a spectrum that reaches 981 and whose widest gap runs from 716 to 781. Half is carried by free paths of over 16 nm, in modes that hold 0.56% of the heat capacity. Half is carried by phonons that are faster than 3.6 km/s, and half by those that live longer than 3.3 ps. These medians follow whichever modes still carry the heat, so more scattering can raise them.", "By frequency, in steps of 50 cm⁻¹ from zero, the shares of the heat are 32, 36, 11, 6, 3, 2, 2, 1, 1 and 1%, with 5% above 500. By branch, counted from the lowest at each wavevector, the first 6 carry 38, 26, 14, 2, 2 and 2%, and the other 30 together 16%.", "These are the 8 modes with the largest shares of the heat on this mesh of 910 wavevectors, each with its number of equivalent wavevectors, its frequency, speed and lifetime, and their joint share: branch 1 at q = (0, 1/13, 0), ×2, 23 cm⁻¹, 3.4 km/s, 74 ps, 4.0%; branch 2 at q = (0, 1/13, 0), ×2, 26 cm⁻¹, 4.0 km/s, 49 ps, 3.5%; branch 1 at q = (1/5, 0, 0), ×2, 20 cm⁻¹, 3.5 km/s, 79 ps, 3.2%; branch 1 at q = (1/5, 0, −1/7), ×2, 30 cm⁻¹, 3.6 km/s, 47 ps, 2.8%; branch 2 at q = (0, 0, 1/7), ×2, 27 cm⁻¹, 3.4 km/s, 44 ps, 2.4%; branch 1 at q = (0, 0, 1/7), ×2, 26 cm⁻¹, 3.4 km/s, 40 ps, 2.2%; branch 1 at q = (0, 1/13, 1/7), ×4, 37 cm⁻¹, 3.7 km/s, 20 ps, 2.1%; branch 3 at q = (1/5, 0, 0), ×2, 46 cm⁻¹, 7.7 km/s, 8.9 ps, 1.8%. The modes nearest Γ also stand for the longer waves that the mesh misses, so their shares, and those of the lowest frequencies, depend on the mesh.", "It would be 8% higher without four-phonon scattering, the same with one isotope of each element, and 1% lower by relaxation times, which treat every collision as resisting the flow. Tunnelling between modes gives 22% of it, or 0.79 W/(m K), which is left out of the shares of the heat above. Our own correction for the longest sound waves, which phono3py's mesh samples poorly, gives 12% of the conductivity. In grains of 100 nm, whose walls scatter every phonon, it is 2.89 W/(m K), or 80% as much. That includes 0.79 W/(m K) of tunnelling, which was calculated again with the walls' scattering added to the modes' widths. Of the heat in those grains, tunnelling aside, half is carried below 88 cm⁻¹ and nine tenths below 343, and the lowest three branches carry 70%. With tunnelling, the conductivity within such a grain is 2.53 W/(m K) along a, 3.87 along b and 2.26 along c. Tunnelling isn't calculated again for the mean values without four-phonon scattering and with one isotope of each element, but is held at 0.79 W/(m K).", "By the fitted force constants, the lowest optical mode at Γ is 123 cm⁻¹, moving the atoms mostly along b, with 76% of its kinetic energy on V (64% on V1 and 12% on V2), 13% on O and 11% on Fe; and the lowest mode of the waves that double the cell, at q = (0, 0, 1/2), is 69 cm⁻¹, moving the atoms mostly along b, with 52% of its kinetic energy on V (27% on V1 and 13% on V3), 34% on O and 14% on Fe. A mode can be low because its atoms are heavy, so these shares needn't show which atom is held most loosely.", "At 600 K its phonons are strongly damped. Heat then also shifts their frequencies, which is left out, and can change the value by a third or more.", "A separate calculation of its harmonic spectrum, by frozen waves, found no imaginary mode at its own wavevectors.", "The remaining notes are on the crystal's structure and ground state.", "Another structure of this formula, one from Alexandria in space group P-1, lies 6 meV per atom below the crystal.", "In its magnetic order, a distortion shifts atoms by up to 0.01 Å, which is averaged out in the structure that is given."]}, "run_times": {"this_property": ["Drawing of randomly displaced supercells: 3 s on 4 vCPUs (AMD EPYC).", "r²SCAN+U single point, 74 runs (spin-polarised): from 43 s (72 atoms, 2×2×2 k-mesh) to 7.6 min (120 atoms, 9 k-points) on 16 vCPUs, summing to 2.5 h.", "PBEsol+U single point, 4 runs (24 atoms, spin-polarised): from 17 s (3×3×3 k-mesh, light settings) to 28 s (36 k-points) on 4 vCPUs (AMD EPYC), summing to 88 s.", "PBEsol+U single point, 2 runs (24 atoms, spin-polarised): 38 s (150 k-points) and 43 s (192 k-points) on 16 vCPUs (AMD EPYC).", "PBEsol+U search for the lowest filling of the orbitals, 2 runs (24 atoms, 8 k-points, spin-polarised, light settings): 13 to 33 s each on 4 vCPUs (AMD EPYC).", "PBEsol+U relaxation (24 atoms, 64 k-points, spin-polarised, 7 steps): 40 s on 16 vCPUs (AMD EPYC).", "PBEsol+U single point with band energies, 3 runs (24 atoms, 150 k-points, spin-polarised): from 35 s (bands at 15 k-points) to 88 s (bands at 279 k-points) on 16 vCPUs (AMD EPYC), summing to 2.8 min.", "PBEsol+U DFPT permittivity and Born charges with their ground state (24 atoms, 100 k-points, further k-points of its own for the field's response, spin-polarised): 2.0 min on 16 vCPUs (AMD EPYC).", "phono3py and FourPhonon, phonon Boltzmann transport with three-phonon scattering and randomly sampled four-phonon processes, after a fit of force constants to given forces (12 atoms, 910 three-phonon q-points): 9.2 min on 16 vCPUs (AMD EPYC).", "Together these used 45 vCPU-hours."]}}